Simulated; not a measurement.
{"formula": "AgCu2TeO6", "space_group": "C2/c", "property": "electric field gradients and quadrupole couplings", "method": {"name": "r²SCAN+U (U = 3 eV on Cu)", "program": "dft", "known_error": "In our tests on 74 crystals, none a known magnet or with a U, 83 quadrupole couplings lay typically 10% from the measured ones, but small ones can be far off, and in four salts with nearly degenerate d orbitals Fe's Mössbauer splittings were mostly 1.6 to 3 times too large."}, "notes": ["The gradients are for atoms at rest. Vzz is the tensor's principal value of largest size. A coupling is the size of eQVzz/h, for the isotope's tabulated quadrupole moment Q (Stone, IAEA, INDC(NDS)-0833, 2021). A site's number counts its element's sites in the structure's order.", "Spin–orbit coupling is left out, which can move the gradients at and beside Te. In our tests it moved some heavy elements' by next to nothing, and Bi's in Bi₂Se₃ by over half.", "The gradients are those of the magnetic state, whose order, uneven filling of the orbitals or slight distortion can give a site a gradient or an asymmetry that the structure's symmetry forbids. Where it makes a site's atoms differ, the largest is given. An NQR line leaves out the hyperfine field of that order, which would split it.", "The remaining notes are on the crystal's structure and ground state.", "r²SCAN+U can choose the wrong magnetic order, or give one to a crystal that really has none.", "Where Cu is beyond divalent, the gap and the moments can be false: r²SCAN with a U gave both to LaCuO₃, whose films are paramagnetic metals (Wang et al., arXiv:2504.07369, 2025)."], "caution": "Some of these results are doubtful; see the notes after them.", "structure": {"cell": {"a": 10.521, "b": 8.244, "c": 6.708, "beta": 111.12}, "sites": [["Ag", "4e", 0, 0.1219, 0.25], ["Cu", "8f", 0.1891, 0.4489, 0.1174], ["Te", "4e", 0, 0.7355, 0.25], ["O", "8f", 0.0353, 0.3059, 0.0492], ["O", "8f", 0.1164, 0.0859, 0.7303], ["O", "8f", 0.1594, 0.4081, 0.8224]], "relaxed_in": "r²SCAN+U (U = 3 eV on Cu)", "starting_structure": "a calculated one from the Alexandria database"}, "values": {"sites": {"Ag": {"Vzz_1e21_V_per_m2": 8.49, "asymmetry": 0.27}, "Cu": {"Vzz_1e21_V_per_m2": -16.4, "asymmetry": 0.38, "Vzz_axis": "at 69° to its shortest bond (to O)", "isotope": "63Cu", "quadrupole_coupling_size_MHz": 87.0, "highest_NQR_line_MHz": 44.6}, "Te": {"Vzz_1e21_V_per_m2": -4.15, "asymmetry": 0.24}, "O1": {"Vzz_1e21_V_per_m2": -9.94, "asymmetry": 0.93, "isotope": "17O", "quadrupole_coupling_size_MHz": 6.16, "highest_NQR_line_MHz": 1.65}, "O2": {"Vzz_1e21_V_per_m2": -9.63, "asymmetry": 0.97, "isotope": "17O", "quadrupole_coupling_size_MHz": 5.96, "highest_NQR_line_MHz": 1.58}, "O3": {"Vzz_1e21_V_per_m2": -9.86, "asymmetry": 0.88, "isotope": "17O", "quadrupole_coupling_size_MHz": 6.1, "highest_NQR_line_MHz": 1.65}}}, "ground_state": {"method": "r²SCAN+U", "program": "dft", "energy_above_hull_meV_per_atom": 102, "magnetic_order": "antiferromagnetic"}, "notes_on_the_results": {"notes": ["By Löwdin's projections, Cu's d orbitals hold 9.25 electrons, and dxy + dx²−y² − (dxz + dyz)/2 − dz² is −0.62, with z along the axis of Vzz. These counts move charge from anions to cations, so they compare only between sites with like neighbours, and to about 0.03 electron. A positive imbalance makes Vzz more positive, but uneven p orbitals, which aren't counted, often outweigh it.", "Where the asymmetry is near 1, Vzz's sign and axis say little.", "The remaining notes are on the crystal's structure and ground state.", "The electrons with a U may settle in several states, and this is the lowest that a search found in this cell.", "The crystal has moments on Ag, which has no U, and in our tests on such compounds the gap in r²SCAN+U was typically a third of HSE06's."]}, "run_times": {"this_property": ["r²SCAN+U single point with electric field gradients (40 atoms, 72 k-points, spin-polarised): 96 s on 16 vCPUs (AMD EPYC).", "r²SCAN+U single point (40 atoms, 72 k-points, spin-polarised): 2.0 min on 16 vCPUs (AMD EPYC).", "Together these used 58 vCPU-minutes."]}}